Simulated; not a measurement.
{"material": "amorphous La₀.₇Al₀.₃O₀.₉₁N₀.₃₉ on monolayer MoTe₂", "family": "amorphous insulators on monolayer channels", "design": {"channel": "MoTe2", "host": "La", "guest": "Al", "share": 0.3, "nitrogen": 0.3}, "what": "one periodic stack of amorphous La₀.₇Al₀.₃O₀.₉₁N₀.₃₉ and monolayer MoTe₂, with two interfaces", "formula": "Al18La42Mo12H8N24O58Te24", "method": "A stack is periodic, with one perfect trigonal prismatic sheet of 12 formula units between the two faces of a film of the insulator. The film was melted and quenched alone by the learned potential PET-MAD, with every mass set to 25 u, and four hydrogens on each face, which extra anions balance (two H₂O in an oxide). Restraints kept it within 21 Å, the anions apart, and each hydrogen on an anion near its face. That potential, with D3's dispersion, laid the sheet on the film and set the stack's height. Then r²SCAN+rVV10 relaxed its atoms for up to about eight steps at Γ, and r²SCAN at one other k-point lined up the sheet and the film's middle by the potentials at their atoms. The insulator's edges are medians over 6 cells of the glass alone, which PET-MAD quenched and r²SCAN relaxed. They are from PBE0 with 1/ε∞ of exact exchange, in one snapshot of PET-MAD's zero-point and 300 K vibrations. The sheet is cut from the 2H crystal, as r²SCAN+rVV10 relaxes that. Its edges are the free sheet's in HSE06, each moved as spin–orbit coupling moves r²SCAN's. The code is our DFT code, but for the crystal, the spin–orbit shifts and the glass's ε∞, which are VASP's.", "check_against_measurements": {"summary": "This method failed its check, against 20 barriers for holes by photoemission on MoS₂ and WS₂ of one or more layers. A change of insulator was 1.31 eV off (root mean square), where 0.5 was allowed and predicting no change gives 1.28. The values were 1.0 eV off, and the worst, one each of TiO₂ and ZnO, 2.5 eV. Three changes of channel on silica were 0.95 eV off, against 0.57. Six conduction edges by internal photoemission were from 0.4 eV too low to 1.4 eV too high. These figures are from before hydrogen was tethered to the anions in the melt. The channel's gap, which the barrier for electrons subtracts, is unchecked, as are the density, the permittivity and the bonds.", "properties": {}}, "caveats": ["The barriers rest on the dipoles of the film's faces, which the potential and the assumed amount of hydrogen set, and the standard errors leave that out. The potential feels no long-range field, and nothing keeps a film unpolarised. So a stack's barriers are for the film's middle, between faces whose own can differ by 2 eV. An insulator that is grown on a sheet may meet it quite differently, and its screening of the sheet's gap isn't included.", "A stack has a gap if r²SCAN gives it over 0.3 eV at its one k-point. The others are averaged in, and the mean is unsound if they are the majority.", "By our own rule, a cell is partly crystallised if its cations' strongest Bragg peak is over half a perfect crystal's. Glassy ones have 0.15 to 0.4 of it, and some lie between.", "The hybrid's gaps of these glasses can miss those of real films by about 2 eV either way. Silica's is 9.9 eV against a measured 8.9 (Afanas'ev and Stesmans, 2000).", "The quick quench leaves defects in some films, such as molecules of water, or silicon with under four anions."], "this_stack": {"electron_barrier_ev": 2.533, "hole_barrier_ev": -0.29, "r2scan_gap_at_one_k_point_ev": 0.302}, "mean_of_all_stacks": {"electron_barrier_ev": null, "hole_barrier_ev": null, "percent_with_a_gap": 25.0}, "partly_crystallised": false, "strongest_bragg_peak_of_the_cations": 0.2, "closest_pair_across_without_hydrogen": {"atoms": "Te–O", "angstrom": 2.91}, "hydrogens_on_no_anion": 0, "oxygens_with_two_or_more_hydrogens": 0, "quench_ps": 14.7, "structure_from_learned_potential": {"lattice_angstrom": [[12.271, 0.0, 0.0], [-6.135, 10.627, 0.0], [0.0, 0.0, 26.849]], "sites_fractional": [["Mo", 0.154, 0.6561, 0.0578], ["Te", 0.8221, 0.3272, 0.9872], ["Te", 0.8169, 0.3238, 0.1202], ["Mo", 0.3184, 0.9895, 0.0554], ["Te", 0.9883, 0.6579, 0.992], ["Te", 0.9841, 0.6539, 0.1242], ["Mo", 0.1521, 0.1594, 0.058], ["Te", 0.8192, 0.8245, 0.9909], ["Te", 0.8186, 0.8249, 0.1242], ["Mo", 0.3204, 0.4918, 0.0575], ["Te", 0.9885, 0.1586, 0.9895], ["Te", 0.9858, 0.1592, 0.1244], ["Mo", 0.4853, 0.8229, 0.0556], ["Te", 0.154, 0.4906, 0.9903], ["Te", 0.1511, 0.4881, 0.1242], ["Mo", 0.4862, 0.3247, 0.0552], ["Te", 0.1479, 0.9918, 0.9915], ["Te", 0.1555, 0.9924, 0.1241], ["Mo", 0.6509, 0.6592, 0.0567], ["Te", 0.3177, 0.3239, 0.9899], ["Te", 0.3209, 0.3251, 0.1238], ["Mo", 0.8234, 0.9936, 0.0562], ["Te", 0.4846, 0.6566, 0.9893], ["Te", 0.4859, 0.659, 0.1244], ["Mo", 0.6543, 0.1585, 0.0524], ["Te", 0.3178, 0.8207, 0.9893], ["Te", 0.3208, 0.825, 0.1231], ["Mo", 0.8169, 0.4912, 0.0555], ["Te", 0.4839, 0.1566, 0.9872], ["Te", 0.4898, 0.1566, 0.1195], ["Mo", 0.9857, 0.824, 0.0584], ["Te", 0.6523, 0.4942, 0.9889], ["Te", 0.6503, 0.492, 0.1222], ["Mo", 0.9863, 0.3239, 0.0561], ["Te", 0.655, 0.9897, 0.9873], ["Te", 0.6532, 0.9924, 0.1196], ["La", 0.3655, 0.6406, 0.8461], ["O", 0.3322, 0.0481, 0.3168], ["O", 0.6486, 0.7027, 0.3375], ["La", 0.7134, 0.0814, 0.2419], ["O", 0.8899, 0.9518, 0.5182], ["O", 0.3651, 0.4081, 0.4558], ["N", 0.1948, 0.7374, 0.4679], ["O", 0.4634, 0.826, 0.6474], ["O", 0.8782, 0.2641, 0.2203], ["Al", 0.0881, 0.9966, 0.6448], ["Al", 0.5938, 0.3034, 0.2688], ["La", 0.4917, 0.5418, 0.3868], ["O", 0.2767, 0.3889, 0.3553], ["La", 0.5018, 0.1497, 0.7128], ["Al", 0.8673, 0.5675, 0.764], ["La", 0.7478, 0.333, 0.6162], ["La", 0.9528, 0.0042, 0.3454], ["La", 0.6363, 0.7454, 0.6097], ["Al", 0.3598, 0.6942, 0.6124], ["O", 0.3859, 0.9394, 0.7376], ["La", 0.7087, 0.7444, 0.4749], ["N", 0.4831, 0.3065, 0.7713], ["O", 0.2597, 0.7586, 0.8096], ["La", 0.7787, 0.4677, 0.3786], ["La", 0.7567, 0.2136, 0.4707], ["La", 0.1665, 0.7389, 0.7327], ["O", 0.8233, 0.7448, 0.5772], ["Al", 0.0103, 0.7277, 0.3299], ["O", 0.2, 0.6486, 0.6148], ["O", 0.7763, 0.2003, 0.5674], ["O", 0.5117, 0.6957, 0.4518], ["O", 0.7087, 0.1145, 0.3915], ["O", 0.217, 0.1404, 0.8328], ["La", 0.4229, 0.8401, 0.4719], ["La", 0.331, 0.276, 0.2932], ["N", 0.9489, 0.5578, 0.7055], ["Al", 0.0476, 0.4709, 0.3532], ["La", 0.5641, 0.998, 0.5836], ["O", 0.0059, 0.3781, 0.6495], ["O", 0.9803, 0.7859, 0.4976], ["La", 0.8738, 0.6482, 0.6463], ["O", 0.6347, 0.5086, 0.6403], ["N", 0.6274, 0.1593, 0.7977], ["O", 0.0651, 0.0694, 0.4334], ["O", 0.0101, 0.7006, 0.7906], ["Al", 0.1668, 0.9644, 0.3097], ["Al", 0.0773, 0.5981, 0.4333], ["La", 0.2855, 0.7579, 0.3336], ["N", 0.7872, 0.039, 0.3098], ["O", 0.4176, 0.618, 0.7585], ["O", 0.2883, 0.3776, 0.7121], ["O", 0.5066, 0.565, 0.8554], ["N", 0.444, 0.2303, 0.2307], ["La", 0.7174, 0.6364, 0.8487], ["N", 0.6403, 0.3768, 0.5486], ["Al", 0.9199, 0.0334, 0.4599], ["La", 0.7305, 0.0196, 0.8276], ["O", 0.644, 0.737, 0.6935], ["N", 0.3781, 0.335, 0.575], ["N", 0.4797, 0.8903, 0.2708], ["N", 0.1064, 0.9502, 0.5811], ["La", 0.6157, 0.8759, 0.3546], ["La", 0.2353, 0.356, 0.6269], ["La", 0.1434, 0.3025, 0.427], ["N", 0.5751, 0.348, 0.8752], ["O", 0.5756, 0.5835, 0.5445], ["Al", 0.2684, 0.4837, 0.7492], ["La", 0.8227, 0.5531, 0.5123], ["N", 0.7306, 0.4304, 0.2357], ["La", 0.1544, 0.771, 0.5508], ["O", 0.1309, 0.0807, 0.2923], ["La", 0.1548, 0.9341, 0.4394], ["Al", 0.9582, 0.8685, 0.547], ["N", 0.9374, 0.3086, 0.7553], ["La", 0.0953, 0.7059, 0.8663], ["O", 0.7896, 0.8551, 0.8275], ["Al", 0.5536, 0.4446, 0.5807], ["O", 0.9178, 0.4988, 0.454], ["O", 0.435, 0.7447, 0.5526], ["La", 0.4189, 0.9761, 0.823], ["O", 0.1567, 0.51, 0.3016], ["N", 0.0555, 0.627, 0.3649], ["Al", 0.0058, 0.4436, 0.7097], ["O", 0.3612, 0.1066, 0.4403], ["Al", 0.7761, 0.2869, 0.7627], ["La", 0.4919, 0.3082, 0.4751], ["O", 0.2333, 0.4154, 0.8099], ["La", 0.2155, 0.1724, 0.7473], ["O", 0.0466, 0.1224, 0.6435], ["La", 0.8379, 0.8465, 0.741], ["N", 0.1415, 0.817, 0.2756], ["La", 0.9324, 0.4416, 0.2504], ["O", 0.9827, 0.1986, 0.3723], ["La", 0.0275, 0.3548, 0.837], ["N", 0.0017, 0.0659, 0.7632], ["O", 0.3562, 0.9447, 0.5513], ["O", 0.5238, 0.146, 0.6263], ["O", 0.2483, 0.0854, 0.6701], ["O", 0.147, 0.5493, 0.8729], ["O", 0.5921, 0.1604, 0.2833], ["N", 0.946, 0.543, 0.583], ["O", 0.7433, 0.9692, 0.6103], ["Al", 0.8404, 0.1874, 0.3497], ["O", 0.5196, 0.8596, 0.8266], ["O", 0.8535, 0.6346, 0.3107], ["O", 0.3939, 0.5728, 0.6233], ["O", 0.7266, 0.9769, 0.7433], ["O", 0.6806, 0.5649, 0.4398], ["O", 0.9373, 0.7763, 0.8832], ["O", 0.719, 0.2474, 0.6994], ["O", 0.4422, 0.9, 0.3872], ["N", 0.6405, 0.2938, 0.4293], ["O", 0.1678, 0.5391, 0.7293], ["Al", 0.6182, 0.3134, 0.8136], ["O", 0.1145, 0.4756, 0.4137], ["La", 0.39, 0.0113, 0.2394], ["O", 0.3956, 0.4838, 0.2694], ["O", 0.1441, 0.4252, 0.5641], ["Al", 0.0657, 0.4947, 0.599], ["La", 0.3389, 0.1156, 0.5868], ["La", 0.5151, 0.1238, 0.3746], ["La", 0.52, 0.8252, 0.7281], ["La", 0.372, 0.5301, 0.5226], ["La", 0.0078, 0.015, 0.8519], ["O", 0.9914, 0.8566, 0.68], ["N", 0.7506, 0.6259, 0.7608], ["Al", 0.2993, 0.5092, 0.3106], ["La", 0.663, 0.5826, 0.2737], ["La", 0.9018, 0.1401, 0.7037], ["N", 0.2472, 0.9386, 0.8812], ["O", 0.9268, 0.1463, 0.8649], ["La", 0.5494, 0.5147, 0.7211], ["O", 0.7999, 0.9225, 0.4206], ["N", 0.0638, 0.8798, 0.3619], ["N", 0.7894, 0.4213, 0.7995], ["O", 0.3921, 0.6512, 0.3445], ["La", 0.9143, 0.1279, 0.5705], ["N", 0.8855, 0.3545, 0.3338], ["O", 0.9373, 0.1757, 0.4828], ["O", 0.6031, 0.0171, 0.4988], ["La", 0.3931, 0.3407, 0.8522], ["N", 0.5673, 0.3896, 0.3226], ["H", 0.1043, 0.7937, 0.2407], ["H", 0.7181, 0.4053, 0.199], ["H", 0.4629, 0.812, 0.2507], ["H", 0.4502, 0.2789, 0.1992], ["H", 0.6327, 0.3465, 0.902], ["H", 0.2728, 0.9599, 0.9175], ["H", 0.2345, 0.0112, 0.8694], ["H", 0.9359, 0.7871, 0.9187]]}, "structure_after_r2scan": {"lattice_angstrom": [[12.271, 0.0, 0.0], [-6.135, 10.627, 0.0], [0.0, 0.0, 26.849]], "sites_fractional": [["Mo", 0.0897, 0.6096, 0.0584], ["Te", 0.7573, 0.28, 0.9902], ["Te", 0.7502, 0.2759, 0.124], ["Mo", 0.2537, 0.9437, 0.0565], ["Te", 0.9223, 0.6102, 0.9923], ["Te", 0.9218, 0.6109, 0.1249], ["Mo", 0.0886, 0.1142, 0.06], ["Te", 0.7547, 0.7792, 0.9911], ["Te", 0.7551, 0.7783, 0.1256], ["Mo", 0.2547, 0.446, 0.0589], ["Te", 0.9229, 0.113, 0.9923], ["Te", 0.9211, 0.1127, 0.127], ["Mo", 0.4221, 0.7778, 0.0576], ["Te", 0.0865, 0.4415, 0.9917], ["Te", 0.0872, 0.4437, 0.1268], ["Mo", 0.4221, 0.2809, 0.0577], ["Te", 0.0871, 0.9494, 0.9925], ["Te", 0.09, 0.9453, 0.1255], ["Mo", 0.5872, 0.6142, 0.0578], ["Te", 0.254, 0.2794, 0.9915], ["Te", 0.2572, 0.2807, 0.1265], ["Mo", 0.7572, 0.9458, 0.0585], ["Te", 0.4196, 0.6109, 0.9907], ["Te", 0.4213, 0.6132, 0.1261], ["Mo", 0.5881, 0.1116, 0.0555], ["Te", 0.2549, 0.7759, 0.9912], ["Te", 0.2563, 0.7794, 0.1248], ["Mo", 0.7521, 0.4444, 0.0578], ["Te", 0.4221, 0.1149, 0.9901], ["Te", 0.4216, 0.1103, 0.1221], ["Mo", 0.9217, 0.779, 0.0584], ["Te", 0.5877, 0.4483, 0.9903], ["Te", 0.5878, 0.4485, 0.1246], ["Mo", 0.9204, 0.2779, 0.0594], ["Te", 0.5905, 0.9443, 0.9901], ["Te", 0.5883, 0.9464, 0.1235], ["La", 0.3868, 0.6566, 0.8468], ["O", 0.3442, 0.0651, 0.3192], ["O", 0.6777, 0.7227, 0.3369], ["La", 0.7316, 0.1058, 0.2419], ["O", 0.9039, 0.9601, 0.5166], ["O", 0.3808, 0.4206, 0.4525], ["N", 0.2108, 0.7449, 0.4701], ["O", 0.4771, 0.8381, 0.6474], ["O", 0.8897, 0.2943, 0.2145], ["Al", 0.1126, 0.0128, 0.6432], ["Al", 0.6038, 0.3218, 0.2684], ["La", 0.5045, 0.5468, 0.3811], ["O", 0.2916, 0.394, 0.3501], ["La", 0.5139, 0.1631, 0.7118], ["Al", 0.8826, 0.5812, 0.7653], ["La", 0.7625, 0.3434, 0.6154], ["La", 0.9674, 0.0152, 0.344], ["La", 0.6555, 0.7557, 0.6074], ["Al", 0.3797, 0.705, 0.6117], ["O", 0.3935, 0.9544, 0.7409], ["La", 0.7239, 0.7532, 0.4694], ["N", 0.4959, 0.3198, 0.7734], ["O", 0.2747, 0.771, 0.8137], ["La", 0.7924, 0.4805, 0.3816], ["La", 0.7762, 0.2286, 0.4709], ["La", 0.1827, 0.753, 0.7364], ["O", 0.8479, 0.7576, 0.5789], ["Al", 0.0337, 0.7372, 0.3309], ["O", 0.2193, 0.6582, 0.6135], ["O", 0.7961, 0.211, 0.5676], ["O", 0.5302, 0.7111, 0.4467], ["O", 0.725, 0.1206, 0.3916], ["O", 0.232, 0.1477, 0.8311], ["La", 0.4393, 0.8523, 0.4727], ["La", 0.3286, 0.2782, 0.285], ["N", 0.9686, 0.5721, 0.7089], ["Al", 0.0566, 0.4773, 0.3559], ["La", 0.5848, 0.0095, 0.5832], ["O", 0.026, 0.3916, 0.6521], ["O", 0.9968, 0.7984, 0.4965], ["La", 0.8947, 0.6607, 0.6482], ["O", 0.6495, 0.5209, 0.6384], ["N", 0.6438, 0.1714, 0.7964], ["O", 0.0821, 0.0801, 0.432], ["O", 0.0223, 0.7132, 0.7942], ["Al", 0.1805, 0.9723, 0.3097], ["Al", 0.0923, 0.6061, 0.4359], ["La", 0.3006, 0.7554, 0.3345], ["N", 0.8057, 0.0566, 0.3065], ["O", 0.4365, 0.6326, 0.7595], ["O", 0.3032, 0.3906, 0.7117], ["O", 0.5257, 0.5761, 0.8592], ["N", 0.4596, 0.2381, 0.2268], ["La", 0.737, 0.6576, 0.8439], ["N", 0.657, 0.3867, 0.5473], ["Al", 0.937, 0.0438, 0.4591], ["La", 0.7503, 0.0427, 0.8226], ["O", 0.6575, 0.7496, 0.6924], ["N", 0.3961, 0.3498, 0.571], ["N", 0.5066, 0.9084, 0.2713], ["N", 0.1267, 0.9673, 0.5789], ["La", 0.6342, 0.89, 0.3541], ["La", 0.2539, 0.3658, 0.6254], ["La", 0.1613, 0.3102, 0.4253], ["N", 0.5615, 0.3066, 0.8792], ["O", 0.5985, 0.5953, 0.5414], ["Al", 0.2882, 0.4975, 0.75], ["La", 0.8412, 0.5688, 0.5152], ["N", 0.739, 0.4428, 0.2319], ["La", 0.1715, 0.7821, 0.552], ["O", 0.1374, 0.0789, 0.2864], ["La", 0.1707, 0.9424, 0.4391], ["Al", 0.9762, 0.8814, 0.5461], ["N", 0.948, 0.3217, 0.7572], ["La", 0.107, 0.7126, 0.8686], ["O", 0.807, 0.8682, 0.8233], ["Al", 0.5706, 0.4559, 0.5789], ["O", 0.9313, 0.5081, 0.4558], ["O", 0.4618, 0.7573, 0.5528], ["La", 0.4328, 0.9928, 0.8259], ["O", 0.1604, 0.5184, 0.3034], ["N", 0.071, 0.6359, 0.3682], ["Al", 0.0236, 0.4576, 0.7118], ["O", 0.3778, 0.1123, 0.4437], ["Al", 0.7899, 0.3066, 0.7633], ["La", 0.5123, 0.3253, 0.4733], ["O", 0.2562, 0.4284, 0.8107], ["La", 0.2333, 0.185, 0.7453], ["O", 0.0658, 0.1347, 0.6441], ["La", 0.8552, 0.8632, 0.7362], ["N", 0.1689, 0.8276, 0.2778], ["La", 0.9429, 0.4655, 0.2553], ["O", 0.9999, 0.2122, 0.3701], ["La", 0.0518, 0.3669, 0.8366], ["N", 0.0179, 0.0849, 0.7634], ["O", 0.3739, 0.952, 0.5512], ["O", 0.5407, 0.1552, 0.626], ["O", 0.2739, 0.1081, 0.6668], ["O", 0.1708, 0.5614, 0.8774], ["O", 0.6057, 0.1803, 0.2848], ["N", 0.9623, 0.554, 0.5849], ["O", 0.7625, 0.9787, 0.6086], ["Al", 0.8553, 0.1986, 0.3497], ["O", 0.5389, 0.8804, 0.8286], ["O", 0.8869, 0.6362, 0.3037], ["O", 0.4141, 0.5841, 0.6231], ["O", 0.7427, 0.9937, 0.739], ["O", 0.689, 0.5666, 0.4369], ["O", 0.9417, 0.7801, 0.8865], ["O", 0.7313, 0.2782, 0.7006], ["O", 0.454, 0.9024, 0.3867], ["N", 0.6558, 0.3028, 0.4265], ["O", 0.184, 0.5504, 0.7334], ["Al", 0.6272, 0.317, 0.8156], ["O", 0.1277, 0.4826, 0.4152], ["La", 0.4075, 0.021, 0.2447], ["O", 0.3397, 0.4514, 0.2516], ["O", 0.1577, 0.4318, 0.5649], ["Al", 0.0829, 0.5043, 0.6], ["La", 0.3619, 0.129, 0.5821], ["La", 0.5291, 0.1295, 0.3766], ["La", 0.5348, 0.8388, 0.7272], ["La", 0.3913, 0.5402, 0.5209], ["La", 0.0218, 0.0257, 0.8491], ["O", 0.0218, 0.8756, 0.681], ["N", 0.7711, 0.6437, 0.7562], ["Al", 0.2956, 0.5032, 0.3037], ["La", 0.7021, 0.6092, 0.2732], ["La", 0.9236, 0.1592, 0.703], ["N", 0.2485, 0.9425, 0.8845], ["O", 0.9449, 0.1611, 0.8667], ["La", 0.5671, 0.5315, 0.7184], ["O", 0.819, 0.9362, 0.4184], ["N", 0.0738, 0.887, 0.3608], ["N", 0.7968, 0.4368, 0.8027], ["O", 0.4094, 0.6493, 0.3312], ["La", 0.934, 0.1383, 0.5695], ["N", 0.8947, 0.3638, 0.335], ["O", 0.9553, 0.1868, 0.4814], ["O", 0.6179, 0.0339, 0.4979], ["La", 0.4082, 0.3482, 0.8512], ["N", 0.58, 0.4206, 0.3179], ["H", 0.1302, 0.7979, 0.2433], ["H", 0.727, 0.4051, 0.197], ["H", 0.4961, 0.8282, 0.2544], ["H", 0.4637, 0.2968, 0.199], ["H", 0.6228, 0.3024, 0.9037], ["H", 0.267, 0.9615, 0.9213], ["H", 0.244, 0.0187, 0.871], ["H", 0.9393, 0.7954, 0.9216]]}, "definitions": "The barrier for holes is the channel's valence edge less the insulator's, and that for electrons is the insulator's conduction edge less the channel's. By our own rule, the glass's valence edge passes over one filled level for every 20 anions, which in oxides usually puts it 0.2 to 0.7 eV under the highest, and with nitrogen can put it further. Its conduction edge passes over up to as many empty levels that are spread over fewer than ten atoms.", "notes_on_the_results": {"why_null": "Most of this design's stacks have no gap, so charge can cross their interfaces and pin the line-up. The mean barriers are left null, as are those of each stack with no gap."}, "run_times": ["r²SCAN and HSE06 on the channel in our DFT code, 2 runs (3 to 12 atoms): 17 to 235 s each on 16 vCPUs (AMD EPYC, Intel Xeon).", "melt, quench and vibrations of the glass with PET-MAD, 6 runs (99 atoms): 1,739 to 2,345 s each on 4 vCPUs (AMD EPYC).", "r²SCAN relaxation of the glass in our DFT code, 6 runs (99 atoms): 188 to 431 s each on 16 vCPUs (AMD EPYC).", "levels of the glass in our DFT code, once with HSE06 and twice with dielectric-dependent PBE0, 6 runs (99 atoms): 230 to 363 s each on 16 vCPUs (AMD EPYC).", "melt and quench of the film with PET-MAD, 16 runs (150 atoms): 1,892 to 2,724 s each on 4 vCPUs (AMD EPYC).", "relaxation of the sheet on the film with PET-MAD and D3, 16 runs (186 atoms): 389 to 907 s each on 4 vCPUs (AMD EPYC).", "r²SCAN+rVV10 relaxation of the stack in our DFT code, 16 runs (186 atoms): 154 to 288 s each on 16 vCPUs (AMD EPYC, Intel Xeon)."]}